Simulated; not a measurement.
{"formula": "HfMo3", "space_group": "Immm", "property": "relaxed structure and formation energy", "method": {"name": "r²SCAN", "program": "dft", "known_error": "On alloys and other crystals with few anions or none in our tests, it missed measured formation enthalpies by 0.05 eV per atom and volumes by 1.5% on average. Its competing phases and elements may have used any of our builds. Put on one zero, their energies agreed within 0.13 meV per atom in nine of ten, but about one magnetic run in fifty ended in another state."}, "notes": ["A learned potential took the relaxation's first steps, and DFT finished it. No distortion of lower symmetry was looked for, except any that an order of spins or orbitals brings, so the crystal may be unstable against one.", "The values with spin–orbit coupling rest on a further run, with no atom moved. All the others leave it out.", "The hull is built from a list of measured and predicted phases of these elements, in the same method. Most of those were relaxed by a learned potential and then loosely by DFT, which in a few left the potential's cell as it was.", "In our tests the cohesive energies of 22 transition metals missed by 0.4 eV per atom on average, and a compound carries its elements' errors in proportion.", "The states at the Fermi level are averaged over about 0.1 eV.", "A label such as Mo1 counts that element's sites, in the structure's order.", "The formation energy is relative to hcp Hf and bcc Mo.", "Our list of phases has no other structure of this formula, so none was compared."], "structure": {"cell": {"a": 3.228, "b": 4.551, "c": 9.124}, "sites": [["Hf", "2a", 0, 0, 0], ["Mo", "2c", 0.5, 0.5, 0], ["Mo", "4j", 0.5, 0, 0.2608]], "relaxed_in": "r²SCAN", "before_relaxation": {"source": "a calculated one from the Alexandria database", "space_group": "Immm", "cell": {"a": 3.24, "b": 4.561, "c": 9.163}, "sites": [["Hf", "2a", 0, 0, 0], ["Mo", "2c", 0.5, 0.5, 0], ["Mo", "4j", 0.5, 0, 0.2598]]}}, "values": {"formation_energy_eV_per_atom": -0.055, "energy_above_hull_meV_per_atom": 69, "cohesive_energy_eV_per_atom": 5.87, "band_gap_eV": 0.0, "states_at_fermi_level_per_eV_per_atom": 0.58, "unenhanced_sommerfeld_coefficient_mJ_per_K2_per_mol_of_atoms": 1.37, "density_g_per_cm3": 11.56, "volume_Å3_per_atom": 16.75, "magnetic_order": "none", "formation_energy_with_spin_orbit_eV_per_atom": -0.059, "band_gap_with_spin_orbit_eV": 0.0, "states_at_fermi_level_with_spin_orbit_per_eV_per_atom": 0.58, "dimensions_of_bonding": 3, "is_polar": false, "nearest_neighbours_Å": {"Mo–Mo": 2.71, "Hf–Mo": 2.79}, "neighbours": {"Hf": "12 Mo (4 at 2.79, 4 at 2.88 and 4 at 3.15 Å) and 2 Hf at 3.23 Å", "Mo1": "10 Mo (4 at 2.71, 2 at 3.23 and 4 at 3.29 Å) and 4 Hf at 2.79 Å", "Mo2": "10 Mo (6 at 2.71 to 2.80 and 4 at 3.23 to 3.29 Å) and 4 Hf (2 at 2.88 and 2 at 3.15 Å)"}, "lowest_mixture_of_other_formulas": [{"formula": "HfMo2", "space_group": "Fd-3m", "share_of_atoms": 0.75, "formation_energy_eV_per_atom": -0.166, "structure_is_from": "the Materials Project"}, {"formula": "Mo", "share_of_atoms": 0.25}], "energy_above_that_mixture_meV_per_atom": 69}, "notes_on_the_results": {"notes": ["The relaxed crystal is itself among the listed phases, one built by analogy with a form of TiMo₃.", "No lower state came from starting with parallel spins."]}, "run_times": {"relaxation_and_ground_state": ["The learned potential PET-MAD, first guess at the structure, which DFT may not use (4 atoms): 9 s on 4 vCPUs (AMD EPYC).", "r²SCAN single point, 4 runs (4 atoms): from 6 s (128 k-points, spin-polarised) to 10 s (480 k-points, spin-polarised, light settings) on 4 vCPUs (AMD EPYC), summing to 32 s.", "r²SCAN relaxation (4 atoms, 512 k-points, 7 steps): 14 s on 4 vCPUs (AMD EPYC).", "r²SCAN relaxation (4 atoms, 3,456 k-points, 6 steps): 18 s on 16 vCPUs (AMD EPYC).", "r²SCAN single point with band energies (4 atoms, 648 k-points, bands at 478 k-points): 15 s on 4 vCPUs (AMD EPYC).", "r²SCAN single point with density of states (4 atoms, 3,087 k-points): 21 s on 16 vCPUs (Intel Xeon).", "r²SCAN+SOC single point with density of states (4 atoms, 3,087 k-points): 34 s on 16 vCPUs (AMD EPYC).", "Together these used 24 vCPU-minutes."]}}